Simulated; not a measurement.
{"fragment": "WOI3", "formula": "WOI3", "face": "W(110)", "about": "Part of a network of reactions for the thermal atomic layer deposition of W on itself. The slab was cut from the crystal at rev-vdW-DF2's lattice (a = 3.172 Å), and is 6.7 Å thick, with its lowest 50% of atoms held. In rev-vdW-DF2's tests of this slab with Cl, CO and an adatom, a finer k-mesh than the energies' moved an energy of adsorption by up to 0.04 eV (2.1%), a wider cell (where the site was the same) by 0.010 eV (0.5%), and more held layers by 0.02 eV (0.8%), where the percentages are of those energies' mean size.", "method": "Plane-wave PAW DFT. rev-vdW-DF2 made the structures and vibrations, from starts that learned potentials proposed, and r²SCAN+rVV10, optB88-vdW and RPBE are single points on those structures. optB88-vdW is close kin to rev-vdW-DF2, so their agreement shows little, and RPBE has no dispersion, so it binds large fragments too weakly. A star marks what is adsorbed. Each fragment is alone in its cell on a clean face, where a film that grows is crowded and rough. Energies are electronic, with no zero-point energy unless they say so. The slab is W64, with its lowest 32 atoms held, in a cell of 1.14 nm² by 22.5 Å, with a dipole correction. Its k-mesh is 3×3 for structures and 3×3 for energies, which are extrapolated from a Gaussian smearing of 0.2 eV. Each energy had a search for lower electronic states. rev-vdW-DF2's also tested for a magnet, and the other methods have spin only where it found one. Free molecules and solids were relaxed in rev-vdW-DF2 too, in cells and meshes of their own, and each method has one cutoff for them and the slab. Atoms count as bonded within 1.22 times the sum of their covalent radii plus 0.1 Å, and hollows of different stacking aren't told apart. Wavenumbers are with the slab held still, so by the reduced mass the stretch of a bond to one of its atoms is too low, by up to about half where that atom is much the lighter.", "search": "The learned potential PET-MAD relaxed 112 starts, which were made by docking it at random sites. It then tried 96 changes to the lowest. Another learned potential relaxed 144 more starts. DFT relaxed 6 of the proposed structures.", "known_errors": ["Against 9 binding energies of H, O and small molecules on Ru, Rh and Ir, derived from measurements, the mean absolute error was 0.33 eV (29% of the mean size) in rev-vdW-DF2, 0.49 (43%) in r²SCAN+rVV10, 0.33 (29%) in optB88-vdW and 0.29 (25%) in RPBE. In rev-vdW-DF2, all of them were too strong. RPBE's error is mostly that of NH₃ and two alkanes, which it binds too weakly or not at all. In rev-vdW-DF2, 7 differences between them of over 0.2 eV (0.61 on average) were 25% off, and 100% had the right sign. So rev-vdW-DF2 missed our pass mark (0.2 eV and 25%, with differences under 50% off and 85% right in sign). Trends between faces are barely tested. No measured case had a halogen, a precursor or a large ligand, or was on Mo or a compound.", "In all 26 whole reactions that were checked against tabulated enthalpies (of metal halides, carbonyls and RuO₄), all four methods put the way from the gaseous precursor to the film too far uphill, by a mean 1.6 to 1.9 eV a molecule (47% to 57% of the mean size). Their spread doesn't show this error, and how it's shared among the steps is unknown.", "A random 75 early fragments were searched again, about three times as hard and from another seed. In rev-vdW-DF2 that found a state over 0.1 eV lower (3% of a mean formation energy) in 6 of them, by at most 0.8 eV. The larger ones among them had had about 50 to 65 starts on PET-MAD, where later ones have 112."], "first_starts_that_became_something_else_on_PET-MAD": {"WOI* + 2 I*": 37, "WOI2* + I*": 23, "WO* + 3 I*": 5, "WI* + 2 I* + O*": 1}, "adsorption_energy_eV": {"reaction": "WOI3(g) → WOI3*", "unpaired_electrons_in_the_gas": 1, "rev-vdW-DF2": -6.24, "r²SCAN+rVV10": -6.83, "optB88-vdW": -5.99, "RPBE": -3.97, "range": "2.86 eV, 50% of their mean size (0.84 eV without RPBE)", "signs": "agree"}, "formation_energy_eV": {"reaction": "W(solid) + 3 HI(g) + H2O(g) → WOI3* + 2.5 H2(g)", "rev-vdW-DF2": -6.67, "r²SCAN+rVV10": -7.26, "optB88-vdW": -6.77, "RPBE": -4.6, "range": "2.66 eV, 42% of their mean size (0.59 eV without RPBE)", "signs": "agree"}, "desorption": {"about": "Whole, by detailed balance with an ideal gas, assuming that every collision sticks with no barrier, on 15 sites a nm². It may react sooner. The adsorbate's atoms vibrate harmonically on a rigid slab, with imaginary modes and those under 50 cm⁻¹ raised to that, which understates the entropy of what is loosely bound.", "°C": [200, 300, 400], "rev-vdW-DF2_zero_point_change_on_adsorbing_eV": 0.02, "free_energy_of_adsorption_at_10_Pa_eV": {"rev-vdW-DF2": [-4.66, -4.35, -4.03], "r²SCAN+rVV10": [-5.25, -4.94, -4.62], "optB88-vdW": [-4.41, -4.1, -3.78], "RPBE": [-2.39, -2.08, -1.76]}, "log10_rate_constant_per_s": {"rev-vdW-DF2": [-46.1, -34.7, -26.7], "r²SCAN+rVV10": [-52.4, -39.9, -31.2], "optB88-vdW": [-43.5, -32.5, -24.9], "RPBE": [-22.0, -14.8, -9.8], "range": [30.4, 25.1, 21.4], "range_without_RPBE": [8.9, 7.4, 6.3]}}, "in_rev-vdW-DF2": {"bonded": "W to 3 W; I to 3 W (×2); I to 2 W; O to 1 W", "bonds_to_the_slab_Å": {"W1–W(s)": [2.49, 2.58, 2.93], "I2–W(s)": [2.79, 2.92, 3.09], "I3–W(s)": [2.89, 2.9, 2.97], "I4–W(s)": [2.89, 3.04], "O5–W(s)": [1.95]}, "own_bonds_Å": {"W1–I2": 3.02, "W1–I3": 3.0, "W1–I4": 2.9, "W1–O5": 1.91}, "bader_charge_e": -1.4, "bader_charges_e": {"W1": 0.7, "I2": -0.31, "I3": -0.33, "I4": -0.41, "O5": -1.04}, "work_function_eV": {"clean": 5.02, "with_it": 4.24}, "d_band_centre_of_the_bonded_atoms_when_clean_eV": 0.0, "largest_move_of_a_slab_atom_Å": 0.28, "wavenumbers_cm-1": "43 47 54 62 71 81 88 109 115 120 132 167 257 433 594", "poses_and_their_eV_above_it_on_the_structures_mesh": [["W to 3 W; I to 3 W (×2); I to 2 W; O to 1 W", 0.0], ["W to 3 W; I to 3 W; I to 2 W (×2); O to 1 W", 0.01], ["W to 3 W; I to 3 W (×2); I to 1 W; O to 1 W", 0.02]], "structure_Å": "W1 0.00 0.00 2.06; I2 -0.43 2.97 2.39; I3 1.50 -2.58 2.40; I4 -2.81 -0.33 2.68; O5 1.76 0.74 2.17; W(s) 0.16 -1.59 0.04; W(s) -0.74 1.10 -0.05; W(s) 2.10 0.99 0.26; W(s) -1.71 3.66 0.01; W(s) 1.13 3.60 0.01; W(s) 1.11 -4.18 0.01; W(s) 2.97 -1.62 0.00; W(s) -2.54 -1.58 0.09; W(s) -3.51 1.03 0.05"}, "doubts": ["Some of these results are doubtful; see the notes after them."], "notes_on_the_results": {"doubts": ["In DFT 3 of its 6 starts didn't stay whole, and the lowest of those became WOI* + 2 I*, so this minimum may be a high and short-lived one, whose energy is no guide to how strongly the face binds it."]}, "run_times": ["a search for a fragment's poses with the learned potential PET-MAD (69 atoms): 401 s on 16 vCPUs (Intel Xeon).", "relaxations with a learned potential, and not DFT (69 atoms): 19 s on one shared H100.", "rev-vdW-DF2 relaxation of a slab, 7 runs (64 to 69 atoms): 78 to 438 s each on 16 vCPUs (AMD EPYC, Intel Xeon).", "rev-vdW-DF2 single point on a slab, with a search for lower electronic states, 4 runs (64 to 69 atoms): 35 to 361 s each on 16 vCPUs (AMD EPYC).", "r²SCAN+rVV10 single point on a slab, with a search for lower electronic states, 2 runs (64 to 69 atoms): 196 to 224 s each on 16 vCPUs (AMD EPYC, Intel Xeon).", "optB88-vdW single point on a slab, with a search for lower electronic states, 2 runs (64 to 69 atoms): 75 to 100 s each on 16 vCPUs (AMD EPYC, Intel Xeon).", "RPBE single point on a slab, with a search for lower electronic states, 2 runs (64 to 69 atoms): 36 to 63 s each on 16 vCPUs (AMD EPYC).", "rev-vdW-DF2 force constants of an adsorbate by finite differences in the DFT code (69 atoms): 827 s on 16 vCPUs (AMD EPYC)."]}